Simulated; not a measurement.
{"formula": "La5Al", "space_group": "C2/m", "property": "magnetic ground state among collinear orders", "method": {"name": "r²SCAN", "program": "dft", "known_error": "On metals with no moment on V to Ni or in an f shell in our tests, it told rightly whether a magnet has a net moment or is an antiferromagnet in 4 of 7, gave moments to 7 of 18 that have no magnetic order, and made weak magnets' moments several times too large. Its competing phases and elements may have used any of our builds. Put on one zero, their energies agreed within 0.13 meV per atom in nine of ten, but about one magnetic run in fifty ended in another state."}, "notes": ["The moments are spins alone, and a site's is that within a sphere whose radius is about 0.4 of its atom's shortest bond.", "A label such as La2 counts that element's sites, in the structure's order.", "r²SCAN can give a metal moments that are too large, or that the real one lacks, and can choose the wrong order."], "caution": "Some of these results are doubtful; see the notes after them.", "structure": {"cell": {"a": 12.783, "b": 3.926, "c": 9.071, "beta": 112.61}, "sites": [["La", "2a", 0, 0, 0], ["La", "4i", 0.3372, 0, 0.2042], ["La", "4i", 0.3566, 0, 0.6375], ["Al", "2c", 0, 0, 0.5]], "relaxed_in": "r²SCAN", "starting_structure": "a calculated one from the Alexandria database"}, "values": {"magnetic_order": "antiferromagnetic", "kind_of_order_is_decided_in_this_method": true, "net_moment_μB_per_formula_unit": 0.0, "list_of_orders": [{"order": "the ground state's order (spins opposed in all of the La2–La2 pairs at 4.03 Å and all at 5.38 Å)", "energy_meV_per_magnetic_atom": 0}, {"order": "spins opposed in none of the La2–La2 pairs at 4.03 Å and all at 5.38 Å", "energy_meV_per_magnetic_atom": 3.5}, {"order": "spins opposed in all of the La1–La1 pairs at 6.69 Å", "energy_meV_per_magnetic_atom": 28}]}, "ground_state": {"method": "r²SCAN", "program": "dft", "energy_above_hull_meV_per_atom": 51}, "notes_on_the_results": {"notes": ["By their coarse meshes of k-points, the list's energies can be several meV off.", "The crystal's relaxation began in space group Cm with 6 atoms in the primitive cell, and ended within 0.03 Å of the higher symmetry of space group C2/m.", "Spins are parallel out to 3.93 Å, and opposed in all of the La2–La2 pairs at 4.02 Å and in all at 5.38 Å. The spins form alternating (001) layers, 3.4 to 5.0 Å apart.", "This is the lowest state found from 11 collinear starts. The list's distances and energies, per magnetic atom, are from rougher runs with fewer k-points, on the structure relaxed from parallel spins. Some spins of a parallel start turned over by themselves, so there is no relaxed parallel state to compare with. One of the rougher runs did end with its spins parallel, at +29 on the list's scale. The list leaves out further states, from +29 up. The atoms that count as magnetic here are 2/5 of the La."]}}